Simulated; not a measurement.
{"fragment": "Ni(CO)3", "formula": "NiC3O3", "face": "Ni(111)", "about": "Part of a network of reactions for the thermal atomic layer deposition of Ni on itself. The slab was cut from the crystal at rev-vdW-DF2's lattice (a = 3.497 Å), and is 6.1 Å thick, with its lowest 50% of atoms held. It's a magnet in rev-vdW-DF2, with up to 0.7 μB on an atom, and the learned potentials that proposed its structures take no spin. In rev-vdW-DF2's tests of this slab with Cl, CO and an adatom, a finer k-mesh than the energies' moved an energy of adsorption by up to 0.01 eV (0.8%), a wider cell (where the site was the same) by 0.007 eV (0.4%), and more held layers by 0.01 eV (0.6%), where the percentages are of those energies' mean size. r²SCAN+rVV10 makes the clean slab a stronger magnet than rev-vdW-DF2 does (0.81 μB an atom against 0.65), and can stand apart on it: counted from CH₄ and H₂, it puts a C atom 0.48 eV higher, against at most 0.13 on the pure metals without spin.", "method": "Plane-wave PAW DFT. rev-vdW-DF2 made the structures and vibrations, from starts that learned potentials proposed, and r²SCAN+rVV10, optB88-vdW and RPBE are single points on those structures. optB88-vdW is close kin to rev-vdW-DF2, so their agreement shows little, and RPBE has no dispersion, so it binds large fragments too weakly. A star marks what is adsorbed. Each fragment is alone in its cell on a clean face, where a film that grows is crowded and rough. Energies are electronic, with no zero-point energy unless they say so. The slab is Ni64, with its lowest 32 atoms held, in a cell of 0.85 nm² by 22.5 Å, with a dipole correction. Its k-mesh is 2×2 shifted for structures and 3×3 shifted for energies, which are extrapolated from a Gaussian smearing of 0.2 eV. Each energy had a search for lower electronic states. rev-vdW-DF2's also tested for a magnet, and the other methods have spin only where it found one. Free molecules and solids were relaxed in rev-vdW-DF2 too, in cells and meshes of their own, and each method has one cutoff for them and the slab. Atoms count as bonded within 1.22 times the sum of their covalent radii plus 0.1 Å, and hollows of different stacking aren't told apart. Wavenumbers are with the slab held still, so by the reduced mass the stretch of a bond to one of its atoms is too low, by up to about half where that atom is much the lighter.", "search": "The learned potential PET-MAD relaxed 112 starts, which were made by docking it at random sites. It then tried 96 changes to the lowest. Another learned potential relaxed 144 more starts. DFT relaxed 6 of the proposed structures. Its state came from none of those searches' starts, but from a second search or a saddle's descent.", "known_errors": ["Against 9 binding energies of H, O and small molecules on Ru, Rh and Ir, derived from measurements, the mean absolute error was 0.33 eV (29% of the mean size) in rev-vdW-DF2, 0.49 (43%) in r²SCAN+rVV10, 0.33 (29%) in optB88-vdW and 0.29 (25%) in RPBE. In rev-vdW-DF2, all of them were too strong. RPBE's error is mostly that of NH₃ and two alkanes, which it binds too weakly or not at all. In rev-vdW-DF2, 7 differences between them of over 0.2 eV (0.61 on average) were 25% off, and 100% had the right sign. So rev-vdW-DF2 missed our pass mark (0.2 eV and 25%, with differences under 50% off and 85% right in sign). Trends between faces are barely tested. No measured case had a halogen, a precursor or a large ligand, or was on Mo or a compound.", "In all 26 whole reactions that were checked against tabulated enthalpies (of metal halides, carbonyls and RuO₄), all four methods put the way from the gaseous precursor to the film too far uphill, by a mean 1.6 to 1.9 eV a molecule (47% to 57% of the mean size). Their spread doesn't show this error, and how it's shared among the steps is unknown.", "A random 75 early fragments were searched again, about three times as hard and from another seed. In rev-vdW-DF2 that found a state over 0.1 eV lower (3% of a mean formation energy) in 6 of them, by at most 0.8 eV. The larger ones among them had had about 50 to 65 starts on PET-MAD, where later ones have 112."], "first_starts_that_became_something_else_on_PET-MAD": {"Ni(CO)2* + CO*": 39, "Ni(CO)* + 2 CO*": 1}, "formation_energy_eV": {"reaction": "Ni(solid) + 3 CH4(g) + 3 H2O(g) → Ni(CO)3* + 9 H2(g)", "rev-vdW-DF2": 3.51, "r²SCAN+rVV10": 4.08, "optB88-vdW": 3.37, "RPBE": 5.2, "range": "1.83 eV, 45% of their mean size (0.71 eV without RPBE)", "signs": "agree"}, "in_rev-vdW-DF2": {"bonded": "Ni to 3 Ni; C to 3 Ni (×3)", "bonds_to_the_slab_Å": {"Ni1–Ni(s)": [2.4, 2.4, 2.4], "C2–Ni(s)": [1.92, 1.93, 1.93], "C4–Ni(s)": [1.92, 1.92, 1.93], "C6–Ni(s)": [1.92, 1.92, 1.93]}, "own_bonds_Å": {"Ni1–O3": 2.2, "C2–O3": 1.22, "Ni1–O5": 2.17, "C4–O5": 1.22, "Ni1–O7": 2.18, "C6–O7": 1.22}, "bader_charge_e": -0.91, "bader_charges_e": {"Ni1": 0.63, "C2": 0.55, "O3": -1.06, "C4": 0.54, "O5": -1.06, "C6": 0.54, "O7": -1.06}, "work_function_eV": {"clean": 5.33, "with_it": 5.8}, "d_band_centre_of_the_bonded_atoms_when_clean_eV": -1.46, "moment_of_the_cell_μB": {"clean": 41.45, "with_it": 38.31}, "largest_move_of_a_slab_atom_Å": 0.15, "wavenumbers_cm-1": "95 101 133 143 156 158 162 164 195 280 284 286 315 319 322 381 383 384 1552 1558 1583", "structure_Å": "Ni1 0.00 0.00 1.89; C2 1.19 -2.08 1.36; O3 1.08 -1.80 2.54; C4 -2.38 0.01 1.36; O5 -2.07 -0.04 2.54; C6 1.20 2.06 1.36; O7 1.01 1.82 2.54; Ni(s) -0.01 -1.46 -0.01; Ni(s) -1.25 0.74 -0.02; Ni(s) 1.28 0.71 -0.02; Ni(s) 1.24 -3.57 0.15; Ni(s) 2.48 -1.44 0.07; Ni(s) -2.47 -1.43 0.07; Ni(s) -3.69 0.71 0.15; Ni(s) 0.01 2.85 0.07; Ni(s) 2.47 2.84 0.15"}, "doubts": ["Some of these results are doubtful; see the notes after them."], "notes_on_the_results": {"doubts": ["In DFT 5 of its 6 starts didn't stay whole, and the lowest of those became Ni(CO)2* + CO*, so this minimum may be a high and short-lived one, whose energy is no guide to how strongly the face binds it."]}, "run_times": ["a search for a fragment's poses with the learned potential PET-MAD (71 atoms): 892 s on 16 vCPUs (AMD EPYC).", "relaxations with a learned potential, and not DFT (71 atoms): 38 s on one shared H100.", "rev-vdW-DF2 relaxation of a slab, 7 runs (64 to 71 atoms): 78 to 1,335 s each on 16 vCPUs (AMD EPYC, Intel Xeon).", "rev-vdW-DF2 single point on a slab, with a search for lower electronic states, 3 runs (64 to 71 atoms): 145 to 428 s each on 16 vCPUs (AMD EPYC, Intel Xeon).", "r²SCAN+rVV10 single point on a slab, with a search for lower electronic states, 2 runs (64 to 71 atoms): 550 to 630 s each on 16 vCPUs (AMD EPYC, Intel Xeon).", "optB88-vdW single point on a slab, with a search for lower electronic states, 2 runs (64 to 71 atoms): 158 to 204 s each on 16 vCPUs (AMD EPYC, Intel Xeon).", "RPBE single point on a slab, with a search for lower electronic states, 2 runs (64 to 71 atoms): 186 to 316 s each on 16 vCPUs (AMD EPYC, Intel Xeon).", "rev-vdW-DF2 force constants of an adsorbate by finite differences in the DFT code, 2 runs (71 atoms): 496 to 1,014 s each on 16 vCPUs (AMD EPYC, Intel Xeon)."]}